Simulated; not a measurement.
{"formula": "C15H14N2O3", "space_group": "C2/c", "property": "spin–orbit splittings at the band edges", "method": {"name": "r²SCAN with spin–orbit coupling", "program": "dft", "known_error": "In our tests on 11 semiconductors with no atom heavier than tellurium, r²SCAN's split-off energies were typically 5% under the measured ones (in Carrier and Wei, arXiv:cond-mat/0403409), while its gaps are usually too narrow, and its spin splittings have had only one test against measurement (Sakano et al., arXiv:1205.3005)."}, "notes": ["The bands, and so the gap, were made self-consistent with spin–orbit coupling, with no atom moved.", "The crystal has an inversion, which with time reversal keeps every level twofold, so no band's spins are split.", "Coordinates of k are in the reciprocal axes of the conventional cell.", "The remaining notes are on the crystal's structure and ground state.", "In a crystal of molecules, the gap in r²SCAN+rVV10 was typically 35 to 45% narrower than by G₀W₀ in our tests."], "values": {"r²SCAN_gap_without_the_coupling_eV": 2.92, "r²SCAN_gap_with_the_coupling_eV": 2.92, "valence_top_at": "near k = (0.96, 0.04, 0.08)", "conduction_bottom_at": "Γ", "valence_spin_splitting_meV": 0, "valence_spin_splitting_coefficient_α_eV_Å": 0, "conduction_spin_splitting_meV": 0, "conduction_spin_splitting_coefficient_α_eV_Å": 0}, "structure": {"cell": {"a": 15.918, "b": 8.754, "c": 9.348, "beta": 102.86}, "sites": [["C", "4e", 0, 0.1263, 0.25], ["C", "8f", 0.0288, 0.3944, 0.7039], ["C", "8f", 0.0305, 0.1232, 0.7064], ["C", "8f", 0.0599, 0.2582, 0.6579], ["C", "8f", 0.1145, 0.0801, 0.1118], ["C", "8f", 0.1581, 0.229, 0.1543], ["C", "8f", 0.1721, 0.3165, 0.045], ["C", "8f", 0.1913, 0.2664, 0.3134], ["H", "8f", 0.0501, 0.5023, 0.6679], ["H", "8f", 0.105, 0.2572, 0.587], ["H", "8f", 0.1394, 0.2987, 0.3662], ["H", "8f", 0.1482, 0.2846, 0.9316], ["H", "8f", 0.2075, 0.4229, 0.0669], ["H", "8f", 0.224, 0.1685, 0.3738], ["H", "8f", 0.2368, 0.3611, 0.3242], ["O", "4e", 0, 0.2641, 0.25], ["O", "8f", 0.1337, -0.0039, 0.0203], ["N", "8f", 0.0521, 0.03, 0.187]], "relaxed_in": "r²SCAN+rVV10", "starting_structure": "a measured one from the Crystallography Open Database"}, "ground_state": {"method": "r²SCAN+rVV10", "program": "dft", "energy_above_hull_meV_per_atom": 224, "magnetic_order": "none"}, "notes_on_the_results": {"notes": ["Without the coupling, neither edge is a threefold level that lies clear of the other bands, so no split-off energy is given.", "The remaining notes are on the crystal's structure and ground state.", "Its volume ends 8% smaller than in the measured structure from which it began. The calculation leaves out thermal and zero-point expansion."]}, "run_times": {"this_property": ["r²SCAN single point, 2 runs (68 atoms): 5 s (18 k-points) and 10 s (72 k-points) on 16 vCPUs (AMD EPYC).", "r²SCAN single point with band energies, 2 runs (68 atoms, 18 k-points): 28 s (bands at 22 k-points) and 36 s (bands at 60 k-points) on 16 vCPUs (Intel Xeon).", "r²SCAN+SOC single point with band energies (68 atoms, 18 k-points, with a search for the band edges over many further k-points): 29 s on 16 vCPUs (Intel Xeon).", "Together these used 29 vCPU-minutes."]}}